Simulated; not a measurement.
{"formula": "Ti3Pd4Al2", "space_group": "C2/m", "property": "plasma frequency and Fermi velocity", "method": {"name": "r²SCAN", "program": "The DFT code and BoltzTraP2 26.3.1", "known_error": "In our tests on 28 metals, its plasma frequencies missed the measured ones by 13% in the median and were mostly too high, most of all in the magnets Fe and FeSn, at 1.7 and 2.6 times the measured."}, "notes": ["BoltzTraP2 interpolated the bands from 3026 irreducible k-points. The sums over the Fermi surface are at 300 K, without spin–orbit coupling. The plasma frequency is Drude's, unscreened. All electrons are taken to have one mean free path λ, which isn't calculated. Correlations that make electrons heavier are left out.", "These are the figures of the magnetic order that is given, and can change much with that order.", "The remaining notes are on the crystal's structure and ground state.", "r²SCAN can give a metal moments that are too large, or that the real one lacks, and can choose the wrong order."], "caution": "The crystal's structure or ground state is in some doubt; see the notes after the results.", "values": {"plasma_frequency_eV": 2.22, "rms_fermi_velocity_1e5_m_per_s": 2.3, "resistivity_times_mean_free_path_1e-16_ohm_m2": 25.1, "lowest_plasma_frequency_eV": 1.78, "highest_plasma_frequency_eV": 2.5, "resistivity_times_mean_free_path_along_best_axis_1e-16_ohm_m2": 21.6, "resistivity_times_mean_free_path_along_worst_axis_1e-16_ohm_m2": 35.8}, "structure": {"cell": {"a": 7.873, "b": 4.232, "c": 8.234, "beta": 95.33}, "sites": [["Ti", "2a", 0, 0, 0], ["Ti", "4i", 0.3256, 0, 0.4322], ["Pd", "4i", 0.0057, 0, 0.6725], ["Pd", "4i", 0.337, 0, 0.0974], ["Al", "4i", 0.3366, 0, 0.7778]], "relaxed_in": "r²SCAN", "starting_structure": "a calculated one from the Alexandria database"}, "ground_state": {"method": "r²SCAN", "program": "dft", "energy_above_hull_meV_per_atom": 10, "magnetic_order": "antiferromagnetic"}, "notes_on_the_results": {"notes": ["The plasma frequency is 2.50 eV at 3° from the normal to the ab plane, 2.31 along b and 1.78 at 3° from a, with a root mean square of 2.22. On their own k-mesh, these sums have 0.54 states per eV and atom at the Fermi level.", "The resistivity times λ is 21.6 × 10⁻¹⁶ Ω m² at 2° from the normal to the ab plane, 22.0 along b and 35.8 at 2° from a, with a harmonic mean of 25.1.", "The remaining notes are on the crystal's structure and ground state.", "Against the structure on which the magnetic orders were first compared, the lowest one's relaxation strains the crystal by up to 5.3% and shifts atoms by up to 0.05 Å."]}, "run_times": {"this_property": ["r²SCAN single point with band energies, 16 runs (18 atoms, 384 k-points, spin-polarised): from 92 s (bands at 146 k-points) to 2.7 min (bands at 378 k-points) on 16 vCPUs (AMD EPYC), summing to 37 min.", "BoltzTraP2, band interpolation and Boltzmann transport, 4 runs (18 atoms, 18 bands): from 8 s (146 irreducible k-points) to 57 s (3,026 irreducible k-points) on 4 vCPUs (AMD EPYC), summing to 88 s.", "Together these used 10 vCPU-hours."]}}